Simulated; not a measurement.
{"formula": "HgBeS2", "space_group": "I-42d", "property": "point defect", "of": {"defect": "S vacancy"}, "method": {"name": "DD-RSH-CAM supercell at one k-point, with the atoms held where r²SCAN left them after a search in PBEsol, and corrected for its size", "program": "VASP 6.6.1, with our DFT code for the band gap and the permittivities, and pydefect 0.10.1 for the correction", "known_error": "Seven anion vacancies' levels were 0.2 eV from measured ones on average."}, "notes": ["Charges from +2 to −2 were calculated, in a supercell of 48 atoms whose images lie 10.1 Å apart. There, at one mean-value k-point, away from Γ, VASP relaxed 14 defect structures with PBEsol, and then, with r²SCAN, the best at each charge that the defect held. A relaxation stops, often at its first step in the second functional, once it is predicted to gain under 4 meV more in the first or 8 meV in the second, and that gain is counted. One that runs out of steps may have up to 50 meV left. The size correction (after Kumagai and Oba) uses a static permittivity of 12.8 to 19.1 by axis.", "The remaining notes are on the crystal's structure and ground state.", "The gap in r²SCAN is typically 20 to 30% too narrow, by our tests."], "values": {"host_band_gap_eV": 2.85, "stable_charges": [2, 0], "transition_levels": [{"charges": "+2/0", "above_valence_band_eV": 1.37, "below_conduction_band_eV": 1.48}]}, "structure": {"cell": {"a": 5.481, "c": 10.228}, "sites": [["Hg", "4a", 0, 0, 0], ["Be", "4b", 0, 0, 0.5], ["S", "8d", 0.3182, 0.25, 0.125]], "relaxed_in": "r²SCAN", "starting_structure": "a calculated one from the Alexandria database"}, "ground_state": {"method": "r²SCAN", "program": "our DFT code", "energy_above_hull_meV_per_atom": 45, "magnetic_order": "none"}, "notes_on_the_results": {"notes": ["VASP then ran DD-RSH-CAM on five of the defect's structures and on the perfect cell, with the atoms held. Those are the states that were stable in r²SCAN or might become so, and the hybrid hasn't tested any other charge. The valence-band top is the perfect cell's highest level, moved by r²SCAN's step from its k-point to the true top, and the gap of 2.8 eV is DD-RSH-CAM's by our DFT code. These values leave out spin–orbit coupling, which hardly changes the ground state's gap. DD-RSH-CAM's share of exact exchange falls from 100% at short range to 15% at long range, which is the inverse of the crystal's electronic permittivity, and is half way between at 0.4 Å.", "As the Fermi level rises through the gap, the defect's charge goes from +2 to 0. (+2/0) lies 1.37 eV above the valence-band top and 1.48 eV below the conduction-band bottom. It takes more than one electron at once (negative U), and there the charge +1 lies 0.52 eV higher. No negative state was found to be stable in the gap (though the crossing (0/−2) lies only 0.05 eV inside the conduction band).", "Counting from the valence-band top, the study from r²SCAN's energies, in HSE06's gap of 2.5 eV, has (+2/0) at 0.98 eV; (0/−2) at 2.48 eV. That puts (+2/0) 1.52 eV and (0/−2) 0.02 eV below HSE06's conduction-band bottom.", "At a charge of +2, its 2 nearest Be (at first 2.12 Å away) move about 0.55 Å outwards, and its 2 nearest Hg (at first 2.56 Å away) move about 0.45 Å outwards. At a charge of 0, its 2 nearest Be (at first 2.12 Å away) move about 0.5 Å outwards, and its 2 nearest Hg (at first 2.56 Å away) move about 0.75 Å inwards."]}, "run_times": {"this_property": ["Our DFT code, r²SCAN DFPT permittivity and Born charges with their ground state (8 atoms, 5×5×5 k-mesh, further k-points of its own for the field's response): 12 s on 16 vCPUs (AMD EPYC).", "Our DFT code, RPA@r²SCAN dielectric matrix at one q-point with its ground state (8 atoms, 4 k-points, 641 empty bands, 150 eV screening cutoff): 10 s on 16 vCPUs (AMD EPYC).", "Our DFT code, DD-RSH-CAM single point (8 atoms, 75 k-points): 21 s on 16 vCPUs (AMD EPYC).", "Our DFT code, DD-RSH-CAM's screened stand-in single point with band energies (8 atoms, 75 k-points, bands at 1 k-point): 25 s on 16 vCPUs (Intel Xeon).", "Our DFT code, r²SCAN single point (8 atoms, 75 k-points): 5 s on 4 vCPUs (Intel Xeon).", "Our DFT code, HSE06 single point with band energies (8 atoms, 75 k-points, bands at 1 k-point): 31 s on 16 vCPUs (Intel Xeon).", "Our DFT code, r²SCAN single point with band energies (8 atoms, 147 k-points, bands at 4 k-points): 4 s on 4 vCPUs (AMD EPYC 9R45).", "Our DFT code, r²SCAN DFPT Γ-point phonons, permittivity and Born charges with their ground state (8 atoms, 5×5×5 k-mesh, further k-points of its own for the field's response): 23 s on 16 vCPUs (AMD EPYC).", "Our DFT code, r²SCAN DFPT Γ-point phonons with their ground state (8 atoms, 432 k-points): 28 s on 16 vCPUs (AMD EPYC).", "pydefect, finite-size charge corrections, 18 runs: 1 to 3 s each on 4 vCPUs, summing to 30 s.", "Its runs, timed or not, include those on the perfect crystal, and the semilocal search for the defect's structures."]}}